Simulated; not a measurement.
{"formula": "Li3ScBr6", "space_group": "C2", "property": "Bader charges", "method": {"name": "r²SCAN+rVV10, with Bader's analysis of the density", "program": "our DFT code", "known_error": "In our tests on over 100 crystals, our DFT code's and VASP's mean charges of an element differed by 0.01 e in the median, and by about 0.3 e at most, in perchlorates, where our DFT code's match a calculation with all the electrons."}, "notes": ["A Bader charge is not an oxidation state: in a salt it's usually smaller, and in an alloy it also counts how the atoms share the space.", "Our own script averages the atoms' charges, and gives any maximum of the density on a bond between two like atoms of a non-metal or metalloid to those atoms.", "The remaining notes are on the crystal's structure and ground state.", "The gap of a halide in r²SCAN+rVV10 is typically 25 to 35% too narrow, by our tests."], "structure": {"cell": {"a": 6.688, "b": 11.506, "c": 6.684, "beta": 109.54}, "sites": [["Li", "2a", 0, 0, 0], ["Li", "2a", 0, 0.3384, 0], ["Li", "2b", 0, 0.5076, 0.5], ["Sc", "2a", 0, 0.67, 0], ["Br", "4c", 0.2375, 0.5064, 0.2472], ["Br", "4c", 0.245, 0.8336, 0.2387], ["Br", "4c", 0.246, 0.6658, 0.7618]], "relaxed_in": "r²SCAN+rVV10", "starting_structure": "a calculated one, made by putting other elements into a structure from the Materials Project or the Crystallography Open Database and relaxing it with the learned potential PET-OMat"}, "values": {"mean_charges_e": {"Li": 0.91, "Sc": 1.93, "Br": -0.78}, "mean_basin_volumes_Å3": {"Li": 3.8, "Sc": 10.2, "Br": 36.7}}, "ground_state": {"method": "r²SCAN+rVV10", "program": "our DFT code", "energy_above_hull_meV_per_atom": 3, "magnetic_order": "none"}, "run_times": {"this_property": ["Our DFT code, r²SCAN+rVV10 single point with Bader charges (10 atoms, 180 k-points): 16 s on 16 vCPUs (Intel Xeon)."]}}